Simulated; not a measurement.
{"formula": "YVO4", "space_group": "I4_1/a", "property": "point defect", "of": {"defect": "Tm on Y's site"}, "method": {"name": "HSE06 supercell at one k-point, with the atoms held where r²SCAN left them after a search in PBEsol, and corrected for its size, with the 4f electrons of Tm held in the core, as many as Tm³⁺ has", "program": "VASP 6.6.1, with our DFT code for the band gap and the permittivities, and pydefect 0.10.1 for the correction", "known_error": "This sort of defect wasn't checked systematically, but donors' levels deeper than 0.1 eV were 0.3 eV from measured ones on average, and anion vacancies' 0.5 eV; any level at which the 4f shell of Tm gains or loses an electron is missing, and so is any charge that needs one."}, "notes": ["Charges from +2 to −2 were calculated, in a supercell of 60 atoms whose images lie 9.7 Å apart. There, at one mean-value k-point, away from Γ, VASP relaxed 15 defect structures with PBEsol, and then, with r²SCAN, the best at each charge that the defect held. A relaxation stops, often at its first step in the second functional, once it is predicted to gain under 4 meV more in the first or 8 meV in the second, and that gain is counted. One that runs out of steps may have up to 50 meV left. The size correction (after Kumagai and Oba) uses a static permittivity of 12.0 to 17.4 by axis.", "An electron that might trap itself beside it wasn't sought.", "The remaining notes are on the crystal's structure and ground state.", "A real form can lie above another if it is made at high pressure or temperature. DFT can also misrank two forms, as r²SCAN puts rutile above anatase, and hcp Co above bcc.", "In our tests on thirteen oxides of pentavalent V, the gap in r²SCAN was from 13% narrower than the measured one to 30% wider, and more often wider."], "caution": "Some of these results are doubtful; see the notes after them.", "structure": {"origin_choice": 2, "cell": {"a": 5.028, "c": 11.203}, "sites": [["Y", "4a", 0, 0.25, 0.125], ["V", "4b", 0, 0.25, 0.625], ["O", "16f", 0.1446, 0.0034, 0.2946]], "relaxed_in": "r²SCAN", "starting_structure": "a calculated one from the Materials Project"}, "values": {"stable_charges": null, "transition_levels": null}, "ground_state": {"method": "r²SCAN", "program": "our DFT code", "energy_above_hull_meV_per_atom": 24, "magnetic_order": "none"}, "notes_on_the_results": {"notes": ["VASP then ran HSE06 on two of the defect's structures and on the perfect cell, with the atoms held. Those are the states that were stable in r²SCAN or might become so, and the hybrid hasn't tested any other charge. The valence-band top is the perfect cell's highest level, moved by r²SCAN's step from its k-point to the true top, and the gap of 4.4 eV is HSE06's by our DFT code.", "Its levels in HSE06 aren't settled, since the study in r²SCAN, with self-interaction taken out, traps a hole on it, and the hybrid binds it less than that study does, and by under 0.6 eV if at all, on a structure from that study.", "Counting from the valence-band top, the study from r²SCAN's energies, in the same gap, has (+1/0) at 0.35 eV. That study's energy at a charge of +1 isn't plain r²SCAN's, whose self-interaction tends to spread a carrier. The trapped hole's energy is taken from its orbital, as calculated in the same structure without that carrier. Not all of that study's levels are settled.", "These further numbers aren't settled. By HSE06's own states, at +1 and 0, (+1/0) lies 0.26 eV above the valence-band top.", "The remaining notes are on the crystal's structure and ground state.", "The crystal lies 24 meV per atom above another structure of this formula, a measured one (COD 9009764) in space group I4_1/amd."]}, "run_times": {"this_property": ["Our DFT code, r²SCAN single point (12 atoms, 75 k-points): 4 s on 4 vCPUs (Intel Xeon 6975P-C).", "Our DFT code, HSE06 single point with band energies (12 atoms, 32 k-points, bands at 2 k-points): 19 s on 16 vCPUs (Intel Xeon).", "Our DFT code, r²SCAN single point with band energies (12 atoms, 128 k-points, bands at 4 k-points): 6 s on 4 vCPUs (AMD EPYC).", "Our DFT code, r²SCAN DFPT Γ-point phonons, permittivity and Born charges with their ground state (12 atoms, 75 k-points, further k-points of its own for the field's response): 27 s on 4 vCPUs (Intel Xeon 6975P-C).", "pydefect, finite-size charge corrections, 20 runs: 2 to 4 s each on 4 vCPUs (AMD EPYC), summing to 56 s.", "Its runs, timed or not, include those on the perfect crystal, and the semilocal search for the defect's structures."]}}